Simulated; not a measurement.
{"formula": "Sr3Au3Zn8", "space_group": "Immm", "property": "Mössbauer parameters", "of": {"nucleus": "197Au"}, "method": {"name": "r²SCAN", "program": "dft", "known_error": "Those of linear gold(I) were 11 to 38% too small, and those of square-planar gold(III) up to 1.9 mm/s off, most of all where the measured one is near zero."}, "notes": ["Spin–orbit coupling is left out, which can move the gradients at and beside Au. In our tests it moved some heavy elements' by next to nothing, and Bi's in Bi₂Se₃ by over half.", "The line was fitted to shifts from −1.47 to +2.45 mm/s, so one outside that range may be further off."], "caution": "Some of these results are doubtful; see the notes after them.", "values": {"sites": {"Au1": {"isomer_shift_mm_per_s": null, "quadrupole_splitting_mm_per_s": 1.89, "Vzz_1e21_V_per_m2": 17.2, "asymmetry": 0.48, "Vzz_axis": "along a"}, "Au2": {"isomer_shift_mm_per_s": null, "quadrupole_splitting_mm_per_s": 2.93, "Vzz_1e21_V_per_m2": 25.8, "asymmetry": 0.67, "Vzz_axis": "along b"}}}, "structure": {"cell": {"a": 4.488, "b": 9.782, "c": 13.053}, "sites": [["Sr", "2a", 0, 0, 0], ["Sr", "4i", 0, 0, 0.3216], ["Au", "2d", 0.5, 0, 0.5], ["Au", "4h", 0, 0.2468, 0.5], ["Zn", "8l", 0, 0.2794, 0.1219], ["Zn", "8l", 0, 0.352, 0.3164]], "relaxed_in": "r²SCAN", "starting_structure": "a calculated one from the Alexandria database"}, "ground_state": {"method": "r²SCAN", "program": "dft", "energy_above_hull_meV_per_atom": 79, "magnetic_order": "none"}, "notes_on_the_results": {"notes": ["The parameters are for atoms at rest. Velocities are for the γ ray of 77.3 keV. The splitting has the sign of eQVzz, for the ground level's tabulated quadrupole moment Q of +547 mb (Stone, IAEA, INDC(NDS)-0833, 2021). A site's number counts its element's sites in the structure's order.", "At Au1 the isomer shift comes out as +4.84 mm/s.", "At Au1, a coarser mesh of k-points changes the quadrupole splitting by 0.18 mm/s.", "At Au2 the isomer shift comes out as +4.08 mm/s.", "By Löwdin's projections in the DFT code, Au1's d orbitals hold 9.74 electrons, and dxy + dx²−y² − (dxz + dyz)/2 − dz² is −0.03, with z along the axis of Vzz; Au2's d orbitals hold 9.74 electrons, and dxy + dx²−y² − (dxz + dyz)/2 − dz² is −0.02, with z along the axis of Vzz. These counts move charge from anions to cations, so they compare only between sites with like neighbours, and to about 0.03 electron. A positive imbalance makes Vzz more positive, but uneven p orbitals, which aren't counted, often outweigh it.", "The isomer shift is against a source in Pt, from the density at the nucleus by a straight line that is fitted to the measured shifts of 12 sites. It misses those by nearly a fifth of their range, so the shift isn't given as a value."]}, "run_times": {"this_property": ["r²SCAN single point with electric field gradients (14 atoms, 675 k-points): 41 s on 4 vCPUs (Intel Xeon).", "r²SCAN single point with electric field gradients on a coarser k-mesh as a check (14 atoms, 324 k-points): 28 s on 4 vCPUs (Intel Xeon).", "r²SCAN single point (14 atoms, 324 k-points): 32 s on 16 vCPUs (Intel Xeon).", "Together these used 13 vCPU-minutes."]}}